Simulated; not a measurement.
{"formula": "K6Co2O5", "space_group": "P4_2/mnm", "property": "orbital make-up of the electronic states", "method": {"name": "r²SCAN+U (U = 2.3 eV on Co), with Löwdin's projections of the states", "program": "our DFT code", "known_error": "In our tests on eleven compounds of Cr to Ni, VASP's U, which acts on other orbitals than our DFT code's, gave the d states 1 to 9 points more of the valence edge, in one made the lowest empty state another band's, and moved the d states' centre up by up to 0.4 eV and the anion's p down by up to 0.6 in the five where those were compared, while another choice of orbitals often changes a share by 10 to 60% of itself."}, "notes": ["Our DFT code projects the states on free atoms' orbitals, made orthogonal by Löwdin's method, and our own script averages over energy, so counts and shares are approximate.", "A shell's centre is the mean energy of the middle 80% of its filled states, over all its element's atoms, and its marks are the means around their 10% and 90% points. Its count includes its share of the bonds, so a formally empty shell has one too.", "What a shell has below the lowest energy that is counted, as in the 2s bands of N, O and F, is left out, so its count can be short.", "Energies are from the valence-band top, and states are counted down to −12 eV, or −17 for K 3p. A shell may have gaps between its marks, so its centre is a mean and needn't be a level. Weight in a distant band can pull a mark far out, and the centre too.", "The U lowers the filled states of the shell that it acts on and raises the empty ones, so these figures depend on its size.", "The shares of the highest filled and the lowest empty state are means over any states that are degenerate with them. Those within 0.3 eV can differ, since a flatter band nearby can outweigh that state.", "The remaining notes are on the crystal's structure and ground state.", "In our tests on oxides, the gap in r²SCAN with a U missed measured ones by 0.5 eV on average, and was about as often too wide as too narrow.", "r²SCAN+U can choose the wrong magnetic order, or give one to a crystal that really has none."], "caution": "Some of these results are doubtful; see the notes after them.", "values": {"filled_shells": {"K 3p": {"electrons_per_atom": 5.9, "centre_eV": -13.89, "lower_mark_eV": -14.5, "upper_mark_eV": -13.3}, "Co 3d": {"electrons_per_atom": 7.2, "centre_eV": -2.98, "lower_mark_eV": -5.3, "upper_mark_eV": -0.3}, "O 2p": {"electrons_per_atom": 5.3, "centre_eV": -2.23, "lower_mark_eV": -4.2, "upper_mark_eV": -0.7}}, "shares_within_0.3_eV_of_the_valence_band_top_percent": {"Co 3d": 56, "O 2p": 41, "the rest": 3}, "shares_within_0.3_eV_of_the_conduction_band_bottom_percent": {"Co 3d": 13, "O 2p": 5, "the rest": 82}, "shares_of_the_highest_filled_state_percent": {"Co 3d": 56, "O 2p": 41, "the rest": 2}, "shares_of_the_lowest_empty_state_percent": {"Co 3d": 13, "O 2p": 3, "the rest": 85}}, "structure": {"cell": {"a": 6.545, "c": 11.919}, "sites": [["K", "4d", 0, 0.5, 0.25], ["K", "4e", 0, 0, 0.2182], ["K", "4f", 0.3204, 0.3204, 0], ["Co", "4g", 0.2076, 0.7924, 0], ["O", "2a", 0, 0, 0], ["O", "8j", 0.2094, 0.2094, 0.3617]], "relaxed_in": "r²SCAN+U (U = 2.3 eV on Co)", "starting_structure": "a measured one from the Crystallography Open Database"}, "ground_state": {"method": "r²SCAN+U", "program": "our DFT code", "energy_above_hull_meV_per_atom": 0, "magnetic_order": "antiferromagnetic"}, "notes_on_the_results": {"notes": ["The highest energy at which K 3p holds most of the states is −13.12 eV, and the next band begins 7.65 eV above that.", "The rest of the states lies in shells that aren't named, such as most elements' outer s, or in no orbital, as between the atoms. At the conduction-band bottom it is so large that the named shells are a poor description. Most metals' empty p shells aren't projected on, so their neighbours' counts and shares take in part of that weight.", "The remaining notes are on the crystal's structure and ground state.", "The electrons with a U may settle in several states, and this is the lowest that a search found in this cell."]}, "run_times": {"this_property": ["Our DFT code, r²SCAN+U single point with density of states (26 atoms, 48 k-points, 405-point k-mesh for the density of states, spin-polarised): 3.8 min on 16 vCPUs (AMD EPYC)."]}}